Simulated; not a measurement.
{"formula": "Co5AuS8", "space_group": "F-43m", "property": "electric field gradients and quadrupole couplings", "method": {"name": "r²SCAN", "program": "dft", "known_error": "In our tests on 74 crystals, none a known magnet or with a U, 83 quadrupole couplings lay typically 10% from the measured ones, but small ones can be far off, and in four salts with nearly degenerate d orbitals Fe's Mössbauer splittings were mostly 1.6 to 3 times too large."}, "notes": ["The gradients are for atoms at rest. Vzz is the tensor's principal value of largest size. A coupling is the size of eQVzz/h, for the isotope's tabulated quadrupole moment Q (Stone, IAEA, INDC(NDS)-0833, 2021). A site's number counts its element's sites in the structure's order.", "Spin–orbit coupling is left out, which can move the gradients at and beside Au. In our tests it moved some heavy elements' by next to nothing, and Bi's in Bi₂Se₃ by over half.", "The gradients are those of the magnetic state, whose order, uneven filling of the orbitals or slight distortion can give a site a gradient or an asymmetry that the structure's symmetry forbids. Where it makes a site's atoms differ, the largest is given. An NQR line leaves out the hyperfine field of that order, which would split it.", "The remaining notes are on the crystal's structure and ground state.", "Without a U, r²SCAN can turn an insulating sulfide or selenide with moments into a metal, as r²SCAN did GaV₄S₈ in our tests, though most such metals had no gap in HSE06 either.", "r²SCAN can give a metal moments that are too large, or that the real one lacks, and can choose the wrong order."], "caution": "Some of these results are doubtful; see the notes after them.", "structure": {"cell": {"a": 9.559}, "sites": [["Au", "4a", 0, 0, 0], ["Co", "4c", 0.25, 0.25, 0.25], ["Co", "16e", 0.6257, 0.6257, 0.6257], ["S", "16e", 0.3865, 0.3865, 0.3865], ["S", "16e", 0.8572, 0.8572, 0.8572]], "relaxed_in": "r²SCAN", "starting_structure": "a guess, made by putting other elements into a known structure and scaling its cell"}, "values": {"sites": {"Au": {"Vzz_1e21_V_per_m2": 0.0}, "Co1": {"Vzz_1e21_V_per_m2": 0.0}, "Co2": {"Vzz_1e21_V_per_m2": -1.75, "asymmetry": 0.0, "Vzz_axis": "along ⟨111⟩", "isotope": "59Co", "quadrupole_coupling_size_MHz": 17.8, "highest_NQR_line_MHz": 3.8}, "S1": {"Vzz_1e21_V_per_m2": 1.29, "asymmetry": 0.0, "isotope": "33S", "quadrupole_coupling_size_MHz": 2.17, "highest_NQR_line_MHz": 1.08}, "S2": {"Vzz_1e21_V_per_m2": 3.35, "asymmetry": 0.0, "isotope": "33S", "quadrupole_coupling_size_MHz": 5.63, "highest_NQR_line_MHz": 2.81}}}, "ground_state": {"method": "r²SCAN", "program": "dft", "energy_above_hull_meV_per_atom": 40, "magnetic_order": "ferromagnetic"}, "notes_on_the_results": {"notes": ["By Löwdin's projections, Co2's d orbitals hold 7.77 electrons, and dxy + dx²−y² − (dxz + dyz)/2 − dz² is −0.01, with z along the axis of Vzz. These counts move charge from anions to cations, so they compare only between sites with like neighbours, and to about 0.03 electron. A positive imbalance makes Vzz more positive, but uneven p orbitals, which aren't counted, often outweigh it.", "At S1 and S2, a coarser mesh of k-points may change the gradient by up to a quarter, or by 0.04 × 10²¹ V/m² where it is small.", "The remaining notes are on the crystal's structure and ground state.", "The Co ions lie on a symmetry axis and, by a rough count from the net moment, may have their d level partly filled. Uniform strains that split it led to no clearly lower state, but no run started from a Jahn–Teller distortion that alternates from ion to ion. So r²SCAN could have missed a gap that needs such a distortion, or an order of the orbitals or charges."]}, "run_times": {"this_property": ["r²SCAN single point with electric field gradients (14 atoms, 1,024 k-points, spin-polarised): 40 s on 16 vCPUs (AMD EPYC).", "r²SCAN single point with electric field gradients (14 atoms, 432 k-points, spin-polarised): 65 s on 4 vCPUs (AMD EPYC).", "r²SCAN single point (14 atoms, 8×8×8 k-mesh, spin-polarised): 28 s on 16 vCPUs (AMD EPYC).", "Together these used 22 vCPU-minutes."]}}